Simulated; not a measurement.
{"material": "amorphous Ge₃₂Sb₂₆Te₂₈Se₁₄", "nominal_atomic_percent": {"Ge": 32.0, "Sb": 26.0, "Se": 14.0, "Te": 28.0}, "how_its_cells_were_made": "A learned potential (a NEP) cooled 6 melts of about 100 atoms (starting temperature 1200 K) at 0.7 K/ps, under 0.3 GPa, and another, PET-MAD, annealed them. VASP, in r²SCAN+rVV10 without spin, then relaxed each glass's atoms and volume at 0 K. The melts were cooled under a load, which was chosen to bring six trial glasses near their measured densities. So fast a quench leaves more disorder than a real glass has, and the composition may really crystallise or unmix.", "cell": "Number 3 of 6. One cell's values scatter about the glass's.", "atoms_in_the_cell": {"Ge": 32, "Sb": 26, "Se": 14, "Te": 28}, "structure": {"method": "A learned potential's quench, last relaxed in r²SCAN+rVV10 by our DFT code.", "cubic_cell_side_angstrom": 14.532, "positions_angstrom": {"Ge": [[6.72, 6.32, 1.97], [13.31, 13.38, 13.7], [6.48, 3.88, 1.63], [9.85, 4.12, 7.09], [1.07, 6.7, 8.3], [4.0, 3.84, 1.35], [0.15, 11.72, 6.34], [6.81, 12.98, 7.64], [13.97, 11.23, 10.73], [10.04, 3.14, 11.37], [12.08, 9.72, 0.62], [4.99, 0.78, 3.44], [6.39, 10.93, 6.39], [4.27, 3.08, 9.6], [7.84, 9.91, 13.46], [7.35, 2.36, 3.48], [8.78, 12.06, 2.38], [0.48, 7.95, 11.82], [11.73, 13.74, 11.72], [13.57, 4.11, 6.03], [10.63, 6.02, 1.37], [0.21, 2.98, 9.33], [0.93, 0.06, 13.96], [6.27, 13.68, 0.1], [1.81, 0.14, 5.03], [4.83, 8.03, 1.85], [11.94, 2.22, 0.07], [3.69, 10.04, 10.59], [7.1, 1.13, 9.13], [7.24, 7.48, 7.09], [10.05, 3.66, 0.76], [8.77, 10.6, 5.58]], "Sb": [[8.13, 11.72, 9.64], [4.24, 11.01, 4.66], [0.87, 7.62, 5.34], [13.15, 0.78, 7.96], [8.56, 7.5, 0.46], [7.82, 2.97, 13.95], [11.88, 7.64, 5.59], [7.94, 6.49, 4.33], [12.68, 9.74, 3.31], [10.22, 11.29, 13.79], [2.17, 10.55, 0.38], [4.74, 14.09, 8.81], [11.21, 13.1, 8.17], [10.26, 12.88, 5.49], [2.94, 12.88, 13.33], [8.01, 0.06, 5.82], [3.28, 6.1, 4.65], [0.4, 0.88, 1.99], [3.99, 5.66, 10.28], [9.37, 7.05, 10.86], [14.08, 10.79, 13.72], [0.94, 2.49, 12.81], [13.35, 12.45, 4.11], [5.67, 14.03, 12.05], [6.07, 11.23, 11.63], [10.57, 5.42, 4.05]], "Se": [[4.08, 13.77, 5.28], [7.0, 13.03, 3.9], [9.19, 9.74, 3.39], [4.31, 14.42, 1.26], [0.91, 13.79, 7.28], [6.41, 9.53, 8.39], [0.79, 8.84, 9.57], [2.3, 12.04, 10.93], [9.85, 2.8, 3.0], [12.06, 1.82, 12.21], [13.88, 13.74, 10.53], [4.86, 8.2, 4.4], [0.7, 9.04, 3.15], [6.23, 2.69, 10.87]], "Te": [[2.26, 1.44, 10.26], [12.42, 1.88, 5.37], [6.56, 11.15, 0.98], [9.75, 8.76, 7.24], [14.11, 3.54, 0.76], [2.79, 6.2, 1.69], [14.06, 5.47, 3.89], [8.4, 14.25, 11.18], [7.54, 6.01, 12.81], [12.08, 14.38, 1.36], [2.37, 10.29, 6.72], [3.06, 8.65, 12.94], [12.19, 5.62, 7.77], [2.72, 2.5, 3.23], [11.21, 10.45, 11.31], [3.83, 6.9, 7.77], [12.84, 10.79, 7.98], [4.66, 1.97, 7.24], [6.74, 4.19, 5.41], [10.46, 2.1, 8.84], [11.52, 5.42, 11.53], [3.66, 3.13, 13.41], [8.39, 0.44, 0.8], [1.37, 3.58, 7.02], [12.76, 7.17, 0.37], [1.2, 5.36, 10.79], [8.08, 5.44, 8.86], [1.38, 12.73, 2.97]]}}, "density": {"method": "The volume that VASP's r²SCAN+rVV10 gave after the learned potential's quench.", "known_error": "It was about 4% under the measured density in 32 chalcogenide glasses and films.", "g_per_cm3": 5.5}, "thermal_conductivity": {"method": "Calculated by the harmonic theory of Allen and Feldman, in r²SCAN+rVV10 without spin, by our plane-wave PAW DFT code. That relaxed the cell's atoms again at its volume, to 0.003 eV/Å, and found its force constants by perturbation theory, at 300 eV and Γ. They were interpolated to 4×4×4 wavevectors. The long-ranged forces of the Born charges are left out in this cell, where the filled and empty levels at that k-point, which may be a defect's, lie within 0.5 eV, and the levels there are smeared by 0.05 eV. A mode's diffusivity sums its couplings to the others by the heat flux, and we gave that sum's delta function a Gaussian's standard deviation of 0.34 meV, which is four spacings of the lower half of the modes. The modes have Bose–Einstein statistics, and the structure is frozen at every temperature. Anharmonicity, the long free paths of sound waves, any electrons' heat and a film's interfaces are left out.", "known_error": "It usually reads low, and it failed its check on changes. For about 35 chalcogenide glasses and films at room temperature, it gave a median of about 0.75 of the measured value, and 0.6 to 1.15 for eight in ten. Most bulk selenides read about 0.7, as did Ge₂Sb₂Te₅, the best-measured film, while one laboratory's films and two Te-rich glasses mostly read high. It followed the changes among bulk Ge–Ga–Se glasses, but among like tellurides it did worse than assuming none. Other temperatures are unchecked, and many such glasses soften or crystallise below 600 K.", "at_300_k_w_per_m_k": 0.152, "along_x_y_and_z_at_300_k_w_per_m_k": [0.144, 0.164, 0.148], "by_temperature_w_per_m_k": {"100 K": 0.141, "150 K": 0.148, "200 K": 0.15, "250 K": 0.151, "300 K": 0.152, "400 K": 0.153, "500 K": 0.153, "600 K": 0.153}}, "run_times": ["r²SCAN+rVV10 relaxation, perturbation theory and Allen–Feldman sums in our DFT code (100 atoms): 1,192 s on 16 vCPUs (AMD EPYC)."]}